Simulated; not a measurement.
{"formula": "Y2S", "space_group": "P4/nmm", "property": "electric field gradients and quadrupole couplings", "method": {"name": "r²SCAN+rVV10", "program": "dft", "known_error": "These runs use the DFT code's usual PAW data, as the ground state did."}, "notes": ["The gradients are for atoms at rest. Vzz is the tensor's principal value of largest size. A coupling is the size of eQVzz/h, for the isotope's tabulated quadrupole moment Q (Stone, IAEA, INDC(NDS)-0833, 2021). A site's number counts its element's sites in the structure's order.", "The gradients are those of the magnetic state, whose order, uneven filling of the orbitals or slight distortion can give a site a gradient or an asymmetry that the structure's symmetry forbids. Where it makes a site's atoms differ, the largest is given. An NQR line leaves out the hyperfine field of that order, which would split it."], "caution": "Some of these results are doubtful; see the notes after them.", "structure": {"origin_choice": 2, "cell": {"a": 3.895, "c": 10.13}, "sites": [["Y", "2c", 0.25, 0.25, 0.104], ["Y", "2c", 0.25, 0.25, 0.6429], ["S", "2c", 0.25, 0.25, 0.3749]], "relaxed_in": "r²SCAN+rVV10", "starting_structure": "a calculated one from the Open Quantum Materials Database"}, "values": {"sites": {"Y1": {"Vzz_1e21_V_per_m2": null}, "Y2": {"Vzz_1e21_V_per_m2": -1.35, "asymmetry": 0.0}, "S": {"Vzz_1e21_V_per_m2": -1.36, "asymmetry": 0.0, "Vzz_axis": "along c (towards a neighbouring Y)", "isotope": "33S", "quadrupole_coupling_size_MHz": 2.28, "highest_NQR_line_MHz": 1.14}}}, "ground_state": {"method": "r²SCAN+rVV10", "program": "dft", "energy_above_hull_meV_per_atom": 9, "magnetic_order": "antiferromagnetic"}, "notes_on_the_results": {"notes": ["In 10²¹ V/m², Vzz comes out as +0.13 (asymmetry 0.00) at Y1. That isn't given as a value, since it changes much with the k-points.", "By Löwdin's projections in the DFT code, S's p orbital along the axis of Vzz holds 1.58 electrons, and the two across it 1.56 each on average. These counts move charge from anions to cations, so they compare only between sites with like neighbours, and to about 0.03 electron. In our tests an imbalance of under 0.2 electron followed the gradient poorly.", "At Y2, a coarser mesh of k-points may change the gradient by up to a quarter, or by 0.04 × 10²¹ V/m² where it is small.", "The remaining notes are on the crystal's structure and ground state.", "Only some starts reach its moments, and DFT often gives such a metal moments that the real one lacks, so this one's may not be real."]}, "run_times": {"this_property": ["r²SCAN+rVV10 single point with electric field gradients (12 atoms, 676 k-points, spin-polarised): 2.0 min on 4 vCPUs (Intel Xeon).", "r²SCAN+rVV10 single point with electric field gradients on a coarser k-mesh as a check (12 atoms, 324 k-points, spin-polarised): 58 s on 4 vCPUs (Intel Xeon).", "r²SCAN+rVV10 single point, 2 runs (12 atoms, 324 k-points, spin-polarised): 30 to 34 s each on 16 vCPUs (AMD EPYC).", "Together these used 29 vCPU-minutes."]}}